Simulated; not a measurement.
{"formula": "YScPd2Bi2", "space_group": "Pm", "property": "electric field gradients and quadrupole couplings", "method": {"name": "r²SCAN", "program": "dft", "known_error": "In our tests on 74 crystals, 83 quadrupole couplings of various elements lay typically 10% from the measured ones, and within 25% four times in five, though small ones can be far off."}, "notes": ["The gradients are for atoms at rest. Vzz is the tensor's principal value of largest size. A coupling is the size of eQVzz/h, for the isotope's tabulated quadrupole moment Q (Stone, IAEA, INDC(NDS)-0833, 2021, and for Bi arXiv:2503.19488). A site's number counts its element's sites in the structure's order. The gradients are calculated with harder PAW data than usual, which can change the gradients at elements other than Bi by about a tenth.", "Spin–orbit coupling is left out, which can move the gradients at and beside Bi. In our tests it moved some heavy elements' by next to nothing, and Bi's in Bi₂Se₃ by over half.", "The remaining notes are on the crystal's structure and ground state.", "The ground state's band edges weren't searched for again with spin–orbit coupling, so its gap with that may be too wide. The ground state's two gaps alone don't show whether spin–orbit coupling has inverted the bands.", "Without spin–orbit coupling, the gap in r²SCAN of a compound of Pb, Bi or Po can be far wider than the real one, as it is in PbTe and Bi₂Te₃."], "caution": "Some of these results are doubtful; see the notes after them.", "structure": {"cell": {"a": 9.308, "b": 4.654, "c": 13.958, "beta": 109.45}, "sites": [["Y", "1a", 0, 0, 0], ["Y", "1a", 0.2506, 0, 0.4981], ["Y", "1a", 0.5019, 0, -0.0001], ["Y", "1b", 0.1242, 0.5, 0.7475], ["Sc", "1a", 0.7479, 0, 0.4963], ["Sc", "1b", 0.3764, 0.5, 0.2497], ["Sc", "1b", 0.6254, 0.5, 0.7464], ["Sc", "1b", 0.8752, 0.5, 0.2504], ["Pd", "1a", 0.1864, 0, 0.8736], ["Pd", "1a", 0.441, 0, 0.3705], ["Pd", "1a", 0.6867, 0, 0.8681], ["Pd", "1a", 0.9314, 0, 0.3717], ["Pd", "1b", 0.0649, 0.5, 0.1315], ["Pd", "1b", 0.3211, 0.5, 0.6251], ["Pd", "1b", 0.568, 0.5, 0.1308], ["Pd", "1b", 0.8051, 0.5, 0.619], ["Bi", "1a", 0.1258, 0, 0.2512], ["Bi", "1a", 0.3789, 0, 0.7486], ["Bi", "1a", 0.6266, 0, 0.2505], ["Bi", "1a", 0.8691, 0, 0.7434], ["Bi", "1b", 0.2524, 0.5, 0.0035], ["Bi", "1b", 0.502, 0.5, 0.4949], ["Bi", "1b", 0.7506, 0.5, 0.9986], ["Bi", "1b", 0.9951, 0.5, 0.4963]], "relaxed_in": "r²SCAN", "starting_structure": "a calculated one from the Open Quantum Materials Database"}, "values": {"sites": {"Y1": {"Vzz_1e21_V_per_m2": -0.197, "asymmetry": 0.67}, "Y2": {"Vzz_1e21_V_per_m2": -0.9, "asymmetry": 0.25}, "Y3": {"Vzz_1e21_V_per_m2": -0.33, "asymmetry": 0.56}, "Y4": {"Vzz_1e21_V_per_m2": 0.42, "asymmetry": 0.43}, "Sc1": {"Vzz_1e21_V_per_m2": -0.191, "asymmetry": 0.05, "isotope": "45Sc", "quadrupole_coupling_size_MHz": 1.02, "highest_NQR_line_MHz": 0.218}, "Sc2": {"Vzz_1e21_V_per_m2": -0.073, "asymmetry": 0.67, "isotope": "45Sc", "quadrupole_coupling_size_MHz": 0.389, "highest_NQR_line_MHz": 0.079}, "Sc3": {"Vzz_1e21_V_per_m2": 0.36, "asymmetry": 0.04, "isotope": "45Sc", "quadrupole_coupling_size_MHz": 1.9, "highest_NQR_line_MHz": 0.407}, "Sc4": {"Vzz_1e21_V_per_m2": 0.22, "asymmetry": 0.87, "isotope": "45Sc", "quadrupole_coupling_size_MHz": 1.16, "highest_NQR_line_MHz": 0.228}, "Pd1": {"Vzz_1e21_V_per_m2": null}, "Pd2": {"Vzz_1e21_V_per_m2": null}, "Pd3": {"Vzz_1e21_V_per_m2": null}, "Pd4": {"Vzz_1e21_V_per_m2": null}, "Pd5": {"Vzz_1e21_V_per_m2": null}, "Pd6": {"Vzz_1e21_V_per_m2": null}, "Pd7": {"Vzz_1e21_V_per_m2": null}, "Pd8": {"Vzz_1e21_V_per_m2": null}, "Bi1": {"Vzz_1e21_V_per_m2": -14.2, "asymmetry": 0.28, "Vzz_axis": "at 56° to its shortest bond (to Pd)", "isotope": "209Bi", "quadrupole_coupling_size_MHz": 145, "highest_NQR_line_MHz": 24.0}, "Bi2": {"Vzz_1e21_V_per_m2": -7.61, "asymmetry": 0.15, "Vzz_axis": "at 34° to its shortest bond (to Pd)", "isotope": "209Bi", "quadrupole_coupling_size_MHz": 77.6, "highest_NQR_line_MHz": 12.9}, "Bi3": {"Vzz_1e21_V_per_m2": -7.5, "asymmetry": 0.59, "Vzz_axis": "at 55° to its shortest bond (to Pd)", "isotope": "209Bi", "quadrupole_coupling_size_MHz": 76.6, "highest_NQR_line_MHz": 12.4}, "Bi4": {"Vzz_1e21_V_per_m2": 4.95, "asymmetry": 0.38, "Vzz_axis": "at 90° to its shortest bond (to Pd)", "isotope": "209Bi", "quadrupole_coupling_size_MHz": 50.5, "highest_NQR_line_MHz": 8.31}, "Bi5": {"Vzz_1e21_V_per_m2": 7.47, "asymmetry": 0.15, "Vzz_axis": "at 54° to its shortest bond (to Pd)", "isotope": "209Bi", "quadrupole_coupling_size_MHz": 76.3, "highest_NQR_line_MHz": 12.7}, "Bi6": {"Vzz_1e21_V_per_m2": 6.3, "asymmetry": 0.76, "Vzz_axis": "along c", "isotope": "209Bi", "quadrupole_coupling_size_MHz": 64.3, "highest_NQR_line_MHz": 10.2}, "Bi7": {"Vzz_1e21_V_per_m2": 15.2, "asymmetry": 0.02, "Vzz_axis": "at 53° to its shortest bond (to Pd)", "isotope": "209Bi", "quadrupole_coupling_size_MHz": 155, "highest_NQR_line_MHz": 25.8}, "Bi8": {"Vzz_1e21_V_per_m2": 5.43, "asymmetry": 0.49, "Vzz_axis": "towards a neighbouring Pd", "isotope": "209Bi", "quadrupole_coupling_size_MHz": 55.4, "highest_NQR_line_MHz": 9.05}}}, "ground_state": {"method": "r²SCAN", "program": "dft", "energy_above_hull_meV_per_atom": 9, "magnetic_order": "none"}, "notes_on_the_results": {"notes": ["In 10²¹ V/m², Vzz comes out as +0.37 (asymmetry 0.22) at Pd1, −1.6 (asymmetry 0.13) at Pd2, −2.2 (asymmetry 0.93) at Pd3, −1.65 (asymmetry 0.13) at Pd4, −2.45 (asymmetry 0.91) at Pd5, +2.59 (asymmetry 0.10) at Pd6, −2.5 (asymmetry 0.83) at Pd7 and −1.42 (asymmetry 0.08) at Pd8. That isn't given as a value, since it's what is left of large parts that cancel, on which our codes have disagreed.", "By Löwdin's projections, Bi1's p orbital along the axis of Vzz holds 1.29 electrons, and the two across it 1.27 each on average; Bi2's p orbital along the axis of Vzz holds 1.28 electrons, and the two across it 1.26 each on average; Bi7's p orbital along the axis of Vzz holds 1.26 electrons, and the two across it 1.28 each on average. These counts move charge from anions to cations, so they compare only between sites with like neighbours, and to about 0.03 electron. In our tests an imbalance of under 0.2 electron followed the gradient poorly.", "Where the asymmetry is near 1, Vzz's sign and axis say little."]}, "run_times": {"this_property": ["r²SCAN single point with electric field gradients (24 atoms, 80 k-points, 800 eV cutoff): 3.9 min on 16 vCPUs (Intel Xeon).", "r²SCAN single point (24 atoms, 80 k-points): 28 s on 16 vCPUs (AMD EPYC).", "Together these used 70 vCPU-minutes."]}}